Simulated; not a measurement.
{"formula": "Er6CoTe2", "space_group": "Amm2", "property": "Bader charges", "method": {"name": "r²SCAN+rVV10, with Bader's analysis of the density", "program": "our DFT code", "known_error": "In our tests on ten compounds of lanthanides with 4f in the core, our DFT code's charge on the lanthanide was 0.03 to 0.08 e higher than VASP's, and no other element's differed by more."}, "notes": ["Sites are numbered by element in the order of the structure's list, and are given only where an element's atoms differ by 0.05 e or more.", "A Bader charge is not an oxidation state: in a salt it's usually smaller, and in an alloy it also counts how the atoms share the space.", "Our own script averages the atoms' charges, and gives any maximum of the density on a bond between two like atoms of a non-metal or metalloid to those atoms.", "Electrons between the atoms, as in an electride, count as an atom's unless the density has a maximum there.", "The values leave out spin–orbit coupling.", "The remaining notes are on the crystal's structure and ground state.", "Er is calculated as trivalent, with its 4f electrons held in the core, so their moment and levels are left out. Its PAW file is pslibrary's, regenerated with an added f projector that was set by agreement with VASP.", "r²SCAN+rVV10 can give a metal moments that are too large, or that the real one lacks, and can choose the wrong order."], "caution": "The crystal's structure or ground state is in some doubt; see the notes after the results.", "values": {"mean_charges_e": {"Er": 0.97, "Co": -2.39, "Te": -1.72}, "charges_of_unlike_sites_e": {"Er1": 1.08, "Er2": 0.96, "Er3": 1.03, "Er4": 0.87}, "mean_basin_volumes_Å3": {"Er": 20.9, "Co": 27.7, "Te": 36.3}}, "structure": {"cell": {"a": 3.888, "b": 14.305, "c": 8.11}, "sites": [["Er", "2a", 0, 0, 0], ["Er", "2b", 0.5, 0, 0.379], ["Er", "4d", 0, 0.1999, 0.4098], ["Er", "4e", 0.5, 0.1197, 0.7234], ["Co", "2a", 0, 0, 0.6365], ["Te", "4e", 0.5, 0.1653, 0.1089]], "relaxed_in": "r²SCAN+rVV10", "starting_structure": "a calculated one from the Materials Project"}, "ground_state": {"method": "r²SCAN+rVV10", "program": "our DFT code", "energy_above_hull_meV_per_atom": 10, "magnetic_order_without_4f_moments": "antiferromagnetic", "kind_of_order_is_decided_in_this_method": false}, "notes_on_the_results": {"notes": ["The remaining notes are on the crystal's structure and ground state.", "The crystal's relaxation began in space group P-62m with 9 atoms in the primitive cell, and didn't keep that symmetry.", "The magnetic order is undecided, since the lowest states are too close to rank with confidence.", "A further run with spin–orbit coupling ended with markedly other moments than the ground state's, which may or may not be the coupling's doing.", "Its lanthanide's own metal may have a lower magnetic order or stacking than we have counted, which could raise the energy above the hull slightly."]}, "run_times": {"this_property": ["Our DFT code, r²SCAN+rVV10 single point with Bader charges (18 atoms, 234 k-points, spin-polarised): 2.9 min on 16 vCPUs (AMD EPYC)."]}}